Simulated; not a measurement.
{"formula": "Y2Co2In2C", "space_group": "C2/m", "property": "magnetic ground state among collinear orders", "method": {"name": "r²SCAN", "program": "dft", "known_error": "On metals of V to Ni other than oxides and halides in our tests, it told rightly whether a magnet has a net moment or is an antiferromagnet in 82 of 96, made strong magnets' net moments 14% too large on average, and gave moments to 13 of 22 that have no magnetic order. Its competing phases and elements may have used any of our builds. Put on one zero, their energies agreed within 0.13 meV per atom in nine of ten, but about one magnetic run in fifty ended in another state."}, "notes": ["The moments are spins alone, and a site's is that within a sphere whose radius is about 0.4 of its atom's shortest bond.", "r²SCAN puts the magnetic metals Cr, Fe and Co too low in energy beside many of their compounds, so one that has been made can seem unstable, most of all where that element is among its competing phases.", "Plain r²SCAN's moments in the antiferromagnetic metals that we tested were about right where the measured ones are large, but 1 to 2 μB too high where those are about 2 μB or less. Plain r²SCAN also gives moments, small or large, to many metals that have no magnetic order."], "caution": "Some of these results are doubtful; see the notes after them.", "values": {"magnetic_order": "antiferromagnetic", "kind_of_order_is_decided_in_this_method": true, "net_moment_μB_per_formula_unit": 0.0, "site_moments_μB": {"Co": [1.08, -1.08]}, "list_of_orders": [{"order": "the ground state's order (spins opposed in half of the Co–Co pairs at 3.14 Å, all at 3.53 Å and half at 5.86 Å)", "energy_meV_per_magnetic_atom": -53}, {"order": "spins opposed in none of the Co–Co pairs at 3.14 Å, all at 3.53 Å and none at 5.86 Å", "energy_meV_per_magnetic_atom": -27}, {"order": "spins opposed in none of the Co–Co pairs at 3.14 Å, all at 3.53 Å and all at 5.86 Å (0.8 μB on Co)", "energy_meV_per_magnetic_atom": -21}, {"order": "spins opposed in all of the Co–Co pairs at 3.14 Å, all at 3.53 Å and all at 5.86 Å", "energy_meV_per_magnetic_atom": -18.2}, {"order": "no moments", "energy_meV_per_magnetic_atom": 0}]}, "structure": {"cell": {"a": 11.47, "b": 3.984, "c": 7.389, "beta": 128.19}, "sites": [["Y", "4i", 0.4542, 0, 0.7369], ["Co", "4i", 0.1769, 0, 0.0679], ["In", "4i", 0.1609, 0, 0.6977], ["C", "2a", 0, 0, 0]], "relaxed_in": "r²SCAN", "starting_structure": "a calculated one from the Alexandria database"}, "ground_state": {"method": "r²SCAN", "program": "dft", "energy_above_hull_meV_per_atom": 114}, "notes_on_the_results": {"notes": ["By their coarse meshes of k-points, the list's energies can be several meV off.", "Spins are opposed in half of the Co–Co pairs at 3.14 Å and in all at 3.53 Å. The spins form (110) layers 1.3 to 2.4 Å apart, two up and two down.", "This is the lowest state found from 22 collinear starts. The list's distances and energies, per Co, are from rougher runs with fewer k-points, on one structure close to the final one. With the two compared states relaxed and with the full k-points, this state lies 43 meV per Co below the state without moments. The list leaves out further states, from −0.8 up.", "In its magnetic order, a distortion strains the crystal by up to 0.5% and shifts atoms by up to 0.03 Å, which is averaged out in the structure that is given."]}}